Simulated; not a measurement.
{"formula": "PbTe", "space_group": "Fm-3m", "property": "point defect", "of": {"defect": "Te vacancy"}, "method": {"name": "DD-RSH-CAM supercell at one k-point, with the atoms relaxed from where r²SCAN+rVV10 left them after a search in PBEsol, and corrected for its size, with r²SCAN+rVV10's changes of energy in a larger supercell of 128 atoms", "program": "VASP 6.6.1, with our DFT code for the band gap and the permittivities, our DFT code for the step to the valence-band top, and pydefect 0.10.1 for the correction", "known_error": "Seven anion vacancies' levels were 0.2 eV from measured ones on average; those tests had no larger supercell and no relaxation in the hybrid. Any check of this hybrid's levels against measurement, here or in the notes, used r²SCAN's step from the supercell's highest filled level to the valence-band top. None was repeated with the hybrid's own step, which is used here. That step is calculated in our DFT code, and is taken to be the same in VASP."}, "notes": ["Charges from +2 to 0 were calculated, in a supercell of 54 atoms whose images lie 13.8 Å apart. There, at one mean-value k-point, away from Γ, VASP relaxed seven defect structures with PBEsol, and then, with r²SCAN+rVV10, the best at each charge that the defect held. A relaxation stops, often at its first step in the second functional, once it is predicted to gain under 4 meV more in the first or 8 meV in the second, and that gain is counted. One that runs out of steps may have up to 50 meV left. The size correction (after Kumagai and Oba) uses a static permittivity of over 200.", "The remaining notes are on the crystal's structure and ground state.", "The ground state's two gaps alone don't show whether spin–orbit coupling has inverted the bands.", "Without spin–orbit coupling, the gap in r²SCAN+rVV10 of a compound of Pb, Bi or Po can be far wider than the real one, as it is in PbTe and Bi₂Te₃.", "With spin–orbit coupling a gap in r²SCAN+rVV10 is usually too narrow, unless the bands are inverted, so it needn't be nearer the real one than the gap without."], "caution": "Some of these results are doubtful; see the notes after them.", "structure": {"cell": {"a": 6.492}, "sites": [["Pb", "4a", 0, 0, 0], ["Te", "4b", 0.5, 0.5, 0.5]], "relaxed_in": "r²SCAN+rVV10", "starting_structure": "a measured one from the Crystallography Open Database"}, "values": {"host_band_gap_eV": 0.93, "stable_charges": [2, 0], "further_charges_may_be_stable": true, "transition_levels": [{"charges": "+2/0", "above_valence_band_eV": 0.68, "below_conduction_band_eV": 0.25}]}, "ground_state": {"method": "r²SCAN+rVV10", "program": "our DFT code", "energy_above_hull_meV_per_atom": 0, "magnetic_order": "none"}, "notes_on_the_results": {"notes": ["VASP then relaxed the perfect cell and three of the defect's structures in DD-RSH-CAM, on the same lattice but without dispersion forces. The perfect cell's atoms hardly moved. The valence-band top is the perfect cell's highest level, moved by DD-RSH-CAM's own step from its k-point to the true top, and the gap of 0.9 eV is DD-RSH-CAM's by our DFT code. These values leave out spin–orbit coupling, which narrows the ground state's gap by 0.93 eV. The step from the perfect cell's highest filled level to the valence-band top is 0.34 eV, by two DD-RSH-CAM runs in our DFT code on r²SCAN+rVV10's structures: the perfect supercell at its one k-point, and the crystal's own cell on a k-mesh. Having only one k-point shifts that level, usually downwards through the exact exchange, and counting the step from it cancels that error. DD-RSH-CAM's share of exact exchange falls from 100% at short range to 4% at long range, which is the inverse of the crystal's electronic permittivity, and is half way between at 0.4 Å.", "With r²SCAN+rVV10, VASP also relaxed the states that are stable or nearly so in a larger supercell, of 128 atoms whose images lie 18.4 Å apart, and corrected them likewise. That changed their energies by −0.03 eV at +2, +0.05 eV at +1 and +0.15 eV at 0. DD-RSH-CAM wasn't run in that cell, and its energies at those charges are given the same changes.", "As the Fermi level rises through the gap, the defect's charge goes from +2 to 0. (+2/0) lies 0.68 eV above the valence-band top and 0.25 eV below the conduction-band bottom. It takes more than one electron at once, but there the charge +1 lies 0.06 eV higher, so near that a negative U isn't shown. No negative state was found to be stable in the gap.", "Counting from the valence-band top, the study from r²SCAN+rVV10's energies, in HSE06's gap of 1.1 eV, has (+2/0) at 0.78 eV. That puts (+2/0) 0.37 eV below HSE06's conduction-band bottom.", "At a charge of +2, its 6 nearest Pb (at first 3.25 Å away) move about 0.25 Å outwards. At a charge of 0, its 6 nearest Pb (at first 3.25 Å away) move by up to 0.1 Å outwards and 0.6 Å inwards.", "The defect's own relaxation in DD-RSH-CAM gained 0.01 eV at +2, 0.01 eV at +1 and 0.02 eV at 0.", "The following capture's numbers are only for information, and aren't settled, since one of its two states isn't counted as stable. At a charge of 0 the defect can capture a hole from the valence-band top, which frees 0.62 eV. The atoms then move, by 10.9 amu^½ Å in mass-weighted distance, and give 0.25 eV to phonons, so the emission peaks at 0.37 eV. Of that relaxation, 0.05 eV is the correction for the cell's size, mostly for the ions' polarisation beyond it. The motion and its forces are only those within the cell. By the forces that set off that motion, the phonons' mean energy is 6 meV, and so the Huang–Rhys factor is 44. That makes the band 0.09 eV wide at half its height in the cold, and 0.27 eV at 300 K. The two states' parabolas cross 0.14 eV up, which is the classical barrier to capture without light. Any error in DD-RSH-CAM's gap passes into these energies. This capture is at the level (+1/0), 0.62 eV above the valence-band top and 0.31 eV below the conduction-band bottom. That isn't among the levels above, since the state at a charge of +1 misses being stable by 0.06 eV where it comes nearest. In that state, with one unpaired electron and 72% of the atoms' spin on five Pb and two Te, its 6 nearest Pb (at first 3.25 Å away) move about 0.1 Å outwards.", "No run was made at a negative charge, since the search stops where PBEsol shows no level of the defect's own for more electrons, so such a state isn't ruled out.", "The study in r²SCAN has these doubts, which the hybrid hasn't tested. With the Fermi level at the conduction-band bottom, Pb on Te's site and a distant vacancy of Pb together may cost less, so there this vacancy may turn into such a pair."]}, "run_times": {"this_property": ["Our DFT code, r²SCAN DFPT permittivity and Born charges with their ground state (2 atoms, 7×7×7 k-mesh, 11×11×11 k-mesh for the density and further k-points of its own for the field's response): 60 s on 4 vCPUs (Intel Xeon).", "Our DFT code, RPA@r²SCAN dielectric matrix at one q-point with its ground state (2 atoms, 2×2×2 k-mesh, 614 empty bands, 150 eV screening cutoff): 5 s on 4 vCPUs (AMD EPYC).", "Our DFT code, DD-RSH-CAM single point (2 atoms, 6×6×6 k-mesh): 9 s on 16 vCPUs (AMD EPYC).", "Our DFT code, DD-RSH-CAM's screened stand-in single point with band energies (2 atoms, 6×6×6 k-mesh, bands at 1 k-point): 13 s on 16 vCPUs (AMD EPYC).", "Our DFT code, r²SCAN single point, 2 runs (2 atoms): 3 s (8×8×8 k-mesh) and 6 s (5×5×5 k-mesh) on 4 vCPUs (Intel Xeon).", "Our DFT code, r²SCAN single point with band energies, 3 runs (2 atoms): from 3 s (5×5×5 k-mesh, bands at 47 k-points) to 5 s (5×5×5 k-mesh, bands at 13 k-points) on 4 vCPUs, summing to 12 s.", "Our DFT code, HSE06 single point with band energies (2 atoms, 6×6×6 k-mesh, bands at 1 k-point): 8 s on 16 vCPUs (AMD EPYC).", "Our DFT code, r²SCAN DFPT Γ-point phonons, permittivity and Born charges with their ground state (2 atoms, 7×7×7 k-mesh, 11×11×11 k-mesh for the density and further k-points of its own for the field's response): 38 s on 4 vCPUs (AMD EPYC).", "Our DFT code, r²SCAN DFPT Γ-point phonons with their ground state (2 atoms, 11×11×11 k-mesh): 12 s on 4 vCPUs (AMD EPYC).", "pydefect, finite-size charge corrections, 12 runs: 2 s each on 4 vCPUs, summing to 24 s.", "Our DFT code, DD-RSH-CAM single point of the perfect supercell for the step to the valence-band top (54 atoms, 1 k-point): 37 s on 16 vCPUs (Intel Xeon).", "Our DFT code, DD-RSH-CAM single point with band edges for the step to the valence-band top (2 atoms, 392 k-points): 11 s on 16 vCPUs (Intel Xeon).", "Its runs, timed or not, include those on the perfect crystal, and the semilocal search for the defect's structures."]}}